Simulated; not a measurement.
{"formula": "CaMg2WO6", "space_group": "R3", "property": "piezoelectric response", "method": {"name": "r²SCAN, from the Berry phases and stresses of strained cells, the Born charges and the vibrations at Γ, at 0 K", "program": "dft", "known_error": "In our tests of r²SCAN on three crystals like wurtzite, d₃₃ was 2 to 20% from the measured one, and a soft crystal's coefficients, or those whose electrons' and atoms' parts largely cancel, can be much further off."}, "notes": ["The coefficients are the independent ones of one domain, in Voigt's notation, with x along a and y in the plane of a and b. e is for a held strain, and d for a free crystal. Both change sign in the inverted crystal.", "The values leave out spin–orbit coupling.", "The remaining notes are on the crystal's structure and ground state.", "In a wide-gap oxide of Ti, V, Nb, Ta, Mo or W, the gap in r²SCAN is typically 0 to 15% below the measured edge of absorption, by our tests.", "With spin–orbit coupling a gap in r²SCAN is usually too narrow, so it needn't be nearer the real one than the gap without."], "caution": "Some of these results are doubtful; see the notes after them.", "values": {"largest_longitudinal_e_C_per_m2": 0.77, "largest_longitudinal_d_pC_per_N": 5.2, "largest_shear_d_pC_per_N": 10.4, "size_of_hydrostatic_d_pC_per_N": 0.6, "largest_longitudinal_g_mV_m_per_N": 39.3, "largest_thickness_coupling_k2_percent": 1.8, "largest_shear_thickness_coupling_k2_percent": 5.6, "largest_clamped_film_e31f_C_per_m2": 0.96, "largest_harvesting_figure_GPa": 7.3, "e_C_per_m2": {"e11": -0.54, "e14": 0.28, "e15": -0.54, "e22": -0.05, "e31": 0.0, "e33": 0.19}, "d_pC_per_N": {"d11": -3.3, "d14": 5.8, "d15": -7.2, "d22": -1.4, "d31": -0.2, "d33": 0.9}, "elastic_constants_GPa": {"C11": 246, "C12": 105, "C13": 72.9, "C33": 224, "C44": 63.3, "C14": 7.6, "C15": 15.8}}, "structure": {"cell": {"a": 5.282, "c": 14.267}, "sites": [["Ca", "3a", 0, 0, 0], ["Mg", "3a", 0, 0, 0.217], ["Mg", "3a", 0, 0, 0.7192], ["W", "3a", 0, 0, 0.5173], ["O", "9b", 0.0258, 0.3445, 0.121], ["O", "9b", 0.0767, 0.7054, 0.2761]], "relaxed_in": "r²SCAN", "starting_structure": "a calculated one from the Alexandria database"}, "ground_state": {"method": "r²SCAN", "program": "dft", "energy_above_hull_meV_per_atom": 83, "magnetic_order": "none"}, "notes_on_the_results": {"notes": ["The longitudinal e is largest in size along (x, y, z) = (−0.44, 0.82, 0.37), at −0.77 C/m². Of that, −0.12 comes from the electrons with the atoms held, and −0.65 from the atoms' shifts.", "A plate's most nearly longitudinal thickness vibration has a coupling k² of up to 1.8%, with the plate's normal along (x, y, z) = (−0.43, 0.83, 0.36). Along it, the static permittivity with the cell held is 14.0, and the stiffness against stretching is 252 GPa. A shear thickness vibration's k² is up to 5.6%, with the normal along (x, y, z) = (0.00, −0.99, 0.10). Its motion is along (x, y, z) = (0.77, −0.10, −0.63), with an e of 0.77 C/m² in size and a stiffness at zero field of 81.1 GPa. The static permittivity along that normal is 13.8.", "In a film that its substrate holds in the plane, the transverse coefficient e₃₁,f, which is the charge on its faces for a stretch in the plane, is up to 0.96 C/m² in size, with the film's normal along (x, y, z) = (−0.35, 0.83, 0.43). With that normal, e₃₁,f is +0.96 C/m² for a stretch along (x, y, z) = (0.59, 0.55, −0.59), against +0.38 for one across that. Of the +0.96, +0.18 comes from the electrons with the atoms held, and +0.78 from the atoms' shifts. The harvesting figure e₃₁,f²/ε is up to 7.3 GPa, with the normal along (x, y, z) = (−0.35, 0.84, 0.42), where the film's relative permittivity is 14.4.", "In size, the largest longitudinal d is 5.2 pC/N, along (x, y, z) = (−0.35, 0.85, 0.38). The largest voltage coefficient g of a plate with electrodes on its faces, which is d over the free crystal's permittivity, both along its normal, is 39.3 mV m/N, along (x, y, z) = (−0.36, 0.86, 0.37). The largest shear coefficient of any cut is 10.4 pC/N in size, with the field along (x, y, z) = (0.90, 0.41, 0.13), and the shear in a plane that contains the field. The hydrostatic coefficient, which is the polarisation that an equal pressure on all sides gives, is 0.6 pC/N in size. For a field along the polar axis, in whichever sense gives the larger result, the least of the three principal strain coefficients is −0.2 pC/N. That is no further from zero than its error of 0.8 pC/N, so its sign isn't settled."]}, "run_times": {"this_property": ["r²SCAN DFPT Γ-point phonons, permittivity and Born charges with their ground state (10 atoms, 98 k-points, further k-points of its own for the field's response): 11 s on 16 vCPUs (AMD EPYC).", "r²SCAN single point with Berry-phase polarisation, 5 runs (10 atoms, 5×5×5 k-mesh): 9 to 34 s each on 4 vCPUs (Intel Xeon), summing to 2.0 min.", "Together these used 11 vCPU-minutes."]}}